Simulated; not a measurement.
{"formula": "Ca3Cd(CO3)4", "space_group": "R32", "property": "electric field gradients and quadrupole couplings", "method": {"name": "r²SCAN", "program": "dft", "known_error": "In our tests on 74 crystals, 83 quadrupole couplings of various elements lay typically 10% from the measured ones, and within 25% four times in five, though small ones can be far off."}, "notes": ["The gradients are for atoms at rest. Vzz is the tensor's principal value of largest size. A coupling is the size of eQVzz/h, for the isotope's tabulated quadrupole moment Q (Stone, IAEA, INDC(NDS)-0833, 2021). A site's number counts its element's sites in the structure's order.", "The remaining notes are on the crystal's structure and ground state.", "The gap in r²SCAN is typically 20 to 30% too narrow, by our tests."], "caution": "Some of these results are doubtful; see the notes after them.", "structure": {"cell": {"a": 10.027, "c": 8.553}, "sites": [["Ca", "9d", 0.5214, 0, 0], ["Cd", "3a", 0, 0, 0], ["C", "3b", 0, 0, 0.5], ["C", "9e", 0.4783, 0, 0.5], ["O", "9e", 0.6051, 0, 0.5], ["O", "9e", 0.8723, 0, 0.5], ["O", "18f", 0.016, 0.2044, 0.8367]], "relaxed_in": "r²SCAN", "starting_structure": "a calculated one from the Alexandria database"}, "values": {"sites": {"Ca": {"Vzz_1e21_V_per_m2": -1.9, "asymmetry": 0.45, "isotope": "43Ca", "quadrupole_coupling_size_MHz": 1.88, "highest_NQR_line_MHz": 0.394}, "Cd": {"Vzz_1e21_V_per_m2": -2.29, "asymmetry": 0.0}, "C1": {"Vzz_1e21_V_per_m2": 3.27, "asymmetry": 0.0}, "C2": {"Vzz_1e21_V_per_m2": 3.08, "asymmetry": 0.11}, "O1": {"Vzz_1e21_V_per_m2": -11.9, "asymmetry": 0.96, "Vzz_axis": "at right angles to c", "isotope": "17O", "quadrupole_coupling_size_MHz": 7.39, "highest_NQR_line_MHz": 1.97}, "O2": {"Vzz_1e21_V_per_m2": 11.8, "asymmetry": 1.0, "isotope": "17O", "quadrupole_coupling_size_MHz": 7.29, "highest_NQR_line_MHz": 1.93}, "O3": {"Vzz_1e21_V_per_m2": 12.2, "asymmetry": 0.79, "Vzz_axis": "at right angles to c (towards a neighbouring C)", "isotope": "17O", "quadrupole_coupling_size_MHz": 7.57, "highest_NQR_line_MHz": 2.07}}}, "ground_state": {"method": "r²SCAN", "program": "dft", "energy_above_hull_meV_per_atom": 35, "magnetic_order": "none"}, "notes_on_the_results": {"notes": ["By Löwdin's projections, O1's p orbital along the axis of Vzz holds 1.82 electrons, and the two across it 1.53 each on average; O2's p orbital along the axis of Vzz holds 1.43 electrons, and the two across it 1.73 each on average; O3's p orbital along the axis of Vzz holds 1.44 electrons, and the two across it 1.74 each on average. These counts move charge from anions to cations, so they compare only between sites with like neighbours, and to about 0.03 electron. In our tests such counts followed large changes of a gradient, but not always those of about 10%.", "Where the asymmetry is near 1, Vzz's sign and axis say little."]}, "run_times": {"this_property": ["r²SCAN single point with electric field gradients (20 atoms, 160 k-points): 29 s on 4 vCPUs (Intel Xeon).", "r²SCAN single point (20 atoms, 160 k-points): 46 s on 4 vCPUs (Intel Xeon).", "Together these used 5.0 vCPU-minutes."]}}